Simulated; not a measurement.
{"formula": "HgBiSb", "space_group": "I4mm", "property": "relaxed structure and formation energy", "method": {"name": "r²SCAN+rVV10", "program": "our DFT code", "known_error": "On layered crystals in our tests, it missed measured formation enthalpies by 0.08 eV per atom and volumes by 1.9% on average. Its competing phases and elements may have used any of our builds. Put on one zero, their energies agreed within 0.13 meV per atom in nine of ten, but about one magnetic run in fifty ended in another state."}, "notes": ["A learned potential took the relaxation's first steps, and DFT finished it. No distortion of lower symmetry was looked for, except any that an order of spins or orbitals brings, so the crystal may be unstable against one.", "The values with spin–orbit coupling rest on a further run, with no atom moved. All the others leave it out. In our tests on six compounds, our DFT code and VASP differed by 0.01 eV per atom on average in the coupling's effect on the formation energy.", "The hull is built from a list of measured and predicted phases of these elements, in the same method. Most of those were relaxed by a learned potential and then loosely by DFT, which in a few left the potential's cell as it was.", "Without spin–orbit coupling, which lowers free atoms of Tl, Pb, Bi and Po, the cohesive energy is too high.", "The states at the Fermi level are averaged over about 0.1 eV.", "Our list of phases has no other structure of this formula, so none was compared."], "structure": {"cell": {"a": 3.163, "c": 18.144}, "sites": [["Hg", "2a", 0, 0, 0], ["Bi", "2a", 0, 0, 0.1766], ["Sb", "2a", 0, 0, 0.3424]], "relaxed_in": "r²SCAN+rVV10", "before_relaxation": {"source": "a calculated one from the Alexandria database", "space_group": "I4mm", "cell": {"a": 3.223, "c": 18.412}, "sites": [["Hg", "2a", 0, 0, 0], ["Bi", "2a", 0, 0, 0.18], ["Sb", "2a", 0, 0, 0.343]]}}, "values": {"formation_energy_eV_per_atom": 0.091, "energy_above_hull_meV_per_atom": null, "cohesive_energy_eV_per_atom": 1.94, "band_gap_eV": 0.0, "states_at_fermi_level_per_eV_per_atom": 0.36, "unenhanced_sommerfeld_coefficient_mJ_per_K2_per_mol_of_atoms": 0.85, "density_g_per_cm3": 9.72, "volume_Å3_per_atom": 30.26, "magnetic_order": "none", "formation_energy_with_spin_orbit_eV_per_atom": 0.107, "band_gap_with_spin_orbit_eV": 0.0, "states_at_fermi_level_with_spin_orbit_per_eV_per_atom": 0.34, "dimensions_of_bonding": 2, "is_polar": true, "nearest_neighbours_Å": {"Bi–Sb": 3.01, "Hg–Hg": 3.16}, "neighbours": {"Hg": "4 Hg at 3.16 Å and 1 Bi at 3.20 Å", "Bi": "1 Sb at 3.01 Å, 4 Bi at 3.16 Å and 1 Hg at 3.20 Å", "Sb": "1 Bi at 3.01 Å and 4 Sb at 3.16 Å"}, "shortest_distances_of_other_pairs_Å": {"Hg–Sb": 3.63}, "lowest_mixture_of_other_formulas": null, "energy_above_that_mixture_meV_per_atom": null}, "notes_on_the_results": {"notes": ["The strongest bonds, judged by their lengths, form layers, and the shortest contact between those is Hg–Sb at 3.63 Å.", "The formation energy is relative to solid Hg, rhombohedral Bi and rhombohedral Sb.", "No lower state came from starting with parallel spins."]}, "run_times": {"relaxation_and_ground_state": ["The learned potential PET-MAD, first guess at the structure, which DFT may not use (3 atoms): 12 s on 4 vCPUs (Intel Xeon).", "Our DFT code, r²SCAN+rVV10 single point, 4 runs (3 atoms): from 7 s (100 k-points, spin-polarised) to 10 s (400 k-points, spin-polarised, light settings) on 4 vCPUs (AMD EPYC), summing to 32 s.", "Our DFT code, r²SCAN+rVV10 relaxation (3 atoms, 400 k-points, 8 steps): 21 s on 4 vCPUs (AMD EPYC).", "Our DFT code, r²SCAN+rVV10 relaxation (3 atoms, 2,700 k-points, 6 steps): 20 s on 16 vCPUs (AMD EPYC).", "Our DFT code, r²SCAN+rVV10 single point with band energies (3 atoms, 675 k-points, bands at 218 k-points): 16 s on 4 vCPUs (AMD EPYC).", "Our DFT code, r²SCAN+rVV10 single point with density of states (3 atoms, 1,600 k-points): 20 s on 4 vCPUs (AMD EPYC).", "Our DFT code, r²SCAN+rVV10+SOC single point with density of states (3 atoms, 1,600 k-points): 19 s on 16 vCPUs (AMD EPYC).", "Together these used 17 vCPU-minutes."]}}